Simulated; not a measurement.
{"film": "amorphous In–Ga–Sn oxide (In:Ga:Sn = 4:1:1)", "defect": "an oxygen vacancy", "series": "Oxygen vacancies in amorphous In–Ga–Sn oxide (In:Ga:Sn = 4:1:1), from site to site", "method": "Plane-wave PAW DFT in our DFT code, at the one k-point (¼, ¼, ¼) and at the film's own fixed lattice. r²SCAN found the structures, with the middle of a smooth cutoff at 330 eV in the searches and then at 540 eV. HSE06, DD-PBE0 and HISS are single points at those structures, at 510 eV. DD-PBE0 has 1/ε∞ = 0.254 of exact exchange, by the film's calculated ε∞, and HISS is a double range-separated hybrid. An even number of electrons was relaxed without spin, and then tested for a lower magnetic state in r²SCAN, but in the hybrids only at saddles with a narrow gap. \"HSE06, relaxed\" is no single point, but has each structure converged again in HSE06. At each charge DFT relaxed starting structures about the site, and for a full shell that stayed there a learned potential proposed more. The lowest form at the site was taken, which needn't be the lowest in the cell. Where hops were searched, it then settled, step by step, into any lower minimum that it reaches with its electrons kept, either over less than 0.2 eV or, if that minimum is no hop away, by a way no higher than its lowest hop. Values are for the settled form unless they say otherwise. A vacancy lies at that O site of the perfect film which is left over when all O are matched to those by the least movement, so it can move while trapped electrons stay on some of the same metals. An ionised one often settles at another site, and its main level then includes that move. Annealing, which wasn't done, would let an ionised one find lower sites and the glass close up further about it, and so raise its levels. Where no other start held two electrons, some moved metals or an O by 1 to 3 Å to make room for them, and how fast such a form arises is unknown. A formation energy has the Fermi level at the conduction edge, counts O from ½O₂ and H from ½H₂ at rest, and has Kumagai and Oba's correction for a charge's images. A level (q/q′) is the Fermi level at which those charges tie. Levels are counted from the same method's conduction edge in the perfect cell, with its atoms at rest, so a negative one is in the gap and a positive one in the band. That edge is at Γ, from a 2×2×2 mesh. Electrons that spread over more than a quarter of the atoms are the band's, and give no value. Atoms' shares and charges, lengths and harmonic wavenumbers are r²SCAN's. A free energy adds the ideal gas and three modes for each atom that comes or goes, and no other change in the film's vibrations or edges. To see whether the glass itself had relaxed, each full shell's form was undone, with any missing O put back in the best of up to 25 holes. A form one hop away wasn't, and may include such a gain. It's the end of one of the lowest few hops, and others may end lower. A metal counts as bonded to O and to H within 2.65 and 2.45 Å for In, 2.35 and 2.2 Å for Ga and 2.6 and 2.35 Å for Sn. A bond to O is broken or made if it passes that by 0.15 Å on both sides. Coordinates are in Å from the O, the vacant site, the H or the middle of two H.", "film's_making": "The film is modelled by 6 cubic and periodic cells of 155 atoms, with no surface and no hydrogen of their own. They're fully oxidised (In at +3, Ga at +3, Sn at +4), so no cation dopes them, and they have no carriers. A learned potential cooled each from a melt, at 30 K/ps from 1,900 to 700 K, at no pressure. Its cations began mixed at random, and cells so small can't show whether they would separate. r²SCAN relaxed the cells to zero pressure, though a cube keeps a shear stress, mostly of 1 to 2 GPa, and aged them: it put a vacancy (neutral, and +2) or a proton at each O, or a hydride beside each metal atom, relaxed, undid that and relaxed again, and kept forms that were over 0.04 eV lower with no O–O or metal–metal bond. A wider search can still find lower ones. A sputtered or ALD film isn't made so, and its structure may differ.", "known_errors": "A random sample of defects was repeated, across some tens of amorphous oxides of In or Sn with various other cations. At the same structures, 34 r²SCAN levels differed in VASP by 0.03 eV, and 70 formation energies by 0.05 (root mean squares; 2 and 4% of the gap). From each method's conduction edge, 136 levels lay on average 0.53 eV higher in r²SCAN than in the RPA with G₀W₀'s edge, and 0.38 higher in HSE06 (20 and 14% of G₀W₀'s gap). DD-PBE0's and HISS's differed from the RPA's by 2 and 4% of it (root mean squares), though their gaps are 19 and 23% wider. None of those was a one-electron level, or that of a hydroxyl's own search. The following tests are of the same methods in amorphous In–Ga–Zn oxides, and not in this film. At 34 sites r²SCAN's search was repeated with twice the effort and another seed. Of their 60 forms, 49 kept their energy within 0.05 eV. Seven came out lower, by up to 0.4 eV (about 30% of r²SCAN's gap), and four higher, by up to 0.75. Forms in five compositions were relaxed again in cells eight times as large, in r²SCAN at the lower cutoff and with no new search. Some bare vacancies then gave their electrons to the band, and fell by 0.4 to 1.5 eV (30% of r²SCAN's gap or more), so the small cell can hold forms that a film wouldn't. They were all three neutral ones whose filled level lay within 0.3 eV of the conduction edge, three of 13 from there to 0.7, and seven of nine at +1 within 0.6, but none of 13 deeper forms. With electrons kept at the defect, 39 levels moved by 0.05 eV (root mean square; 4% of that gap), and 81 formation energies by 0.06, but 20 others, in which more than five atoms move over 0.5 Å, by 0.18 (15%). Where the ionised vacancy barely stays at its site, how far it settles depends on the search. ", "lab_check": "Nothing that this method gives for defects in this film has been checked against measurements. Against six measured amorphous oxides with Sn or Mg, HSE06's gaps were on average 31% too narrow, and HISS's and DD-PBE0's 12 and 15% off (root mean squares). What follows is of the same method in oxides of In, Ga and Zn alone. We found no measured thermodynamic level or formation energy of this defect in an amorphous film, so those and their trends with composition are unchecked. In crystalline ZnO, each method makes the vacancy deep, with no stable +1 charge, as is observed. Its filled level's depth there was 32% (1.0 eV) less than its absorption peak's energy in HSE06, which misses our bar of 0.8 eV, and 9 to 11% less in DD-PBE0 and HISS. With no bar set, 53 neutral vacancies' filled levels in amorphous InGaZnO₄ were compared with the mean optical depths of states in two sorts of transistor, which were put down to vacancies only by comparison with DFT. On average HSE06's were 17 and 31% too shallow, DD-PBE0's 36 and 13% too deep, and HISS's within 15%. HSE06's gap of amorphous InGaZnO₄ is 21% under measured ones, and DD-PBE0's and HISS's are 8 to 9% over.", "cell": {"atoms": "In40 Ga10 Sn10 O95", "side_Å": 12.66, "film's_density_g/cm³": 6.61}, "site": "cell 5, site 103 (In3Ga), an O that was chosen at random, apart from its cell's others", "that_O_in_the_perfect_film": {"its_metals_(and_how_many_O_each_has)": "Ga at 1.89 Å (4 O), In at 2.13 Å (6 O), In at 2.27 Å (6 O), In at 2.37 Å (6 O)", "Bader_charge_e": -1.3, "electron's_potential_energy_over_the_mean_at_O_eV": -0.49, "atoms_within_3.5_Å_xyz": "O 0.00 0.00 0.00; Ga -1.81 0.27 -0.47; In 0.87 -1.92 -0.30; In 1.86 1.22 -0.46; In 0.06 0.61 2.29; O 0.83 -1.83 1.92; O -2.08 1.94 0.23; O 2.03 1.13 1.73; O -1.74 1.06 -2.18; O 2.90 -0.71 -0.60; O -1.81 -0.49 2.44; O -2.92 -1.16 -0.45; O 0.78 2.99 -0.87; O 1.50 1.06 -2.66; O -0.72 -3.29 -0.74"}, "cell's_gap_eV": {"r²SCAN": 1.15, "HSE06": 2.18, "DD-PBE0": 2.91, "HISS": 3.16, "HSE06, relaxed": 2.27}, "calculated_static_permittivity_in_the_correction": 15.8, "charges": [{"charge": "+2", "starting_structures": "30, of which 10 went to another place or bonding", "film's_change": {"furthest_move": "O by 1.64 Å", "move_over_0.5_Å": "2 O and 1 Ga", "bonds_broken": "3 In–O and 2 Ga–O", "bonds_made": "2 In–O and 2 Ga–O"}, "atoms_within_3.5_Å_xyz": "In 1.82 1.07 -0.45; In 0.85 -2.29 -0.40; O -1.74 1.72 0.47; In -0.24 0.88 2.33; O 0.74 -1.77 1.71; O 1.80 1.11 1.70; O 2.51 -0.93 -0.55; Ga -2.77 0.50 -0.50; O -1.88 1.03 -2.07; O 0.79 2.88 -0.74; O 1.39 0.99 -2.60; O -1.90 -0.43 2.45; O -2.94 -1.31 -0.49; Sn -1.19 2.82 -1.41", "formation_energy_eV": {"r²SCAN": 3.58, "HSE06": 3.71, "DD-PBE0": 4.37, "HISS": 4.93, "HSE06, relaxed": 3.76}, "of_which_the_images'_correction_in_r²SCAN_eV": 0.31, "a_lower_form_one_hop_away": {"hop": "the vacancy moves", "barrier_in_r²SCAN_eV": 0.53, "formation_energy_eV": {"r²SCAN": 2.25, "HSE06": 2.26, "DD-PBE0": 2.92, "HISS": 3.26, "HSE06, relaxed": 2.32}}}, {"charge": "+1", "starting_structures": "5, of which 2 gave electrons to the conduction band", "trapped_electrons": {"of_the_highest_filled_level": "In with 5 O has 16% (and gains 0.28 e), In with 5 O has 14% (and gains 0.25 e)", "closest_of_those_metals": "In–In at 3.19 Å, against 3.29 in the perfect film"}, "film's_change": {"furthest_move": "O by 1.70 Å", "move_over_0.5_Å": "2 O and 1 Ga", "bonds_broken": "2 In–O and 1 Ga–O", "bonds_made": "2 In–O and 2 Ga–O"}, "trapped_electrons'_Kohn–Sham_level_eV": {"r²SCAN": -0.19, "HSE06": -0.55, "DD-PBE0": -1.2, "HISS": -0.97}, "formation_energy_eV": {"r²SCAN": 3.87, "HSE06": 3.9, "DD-PBE0": 4.26, "HISS": 4.88}, "of_which_the_images'_correction_in_r²SCAN_eV": 0.07}, {"charge": "0", "starting_structures": "37", "trapped_electrons": {"of_the_highest_filled_level": "In with 5 O has 19% (and gains 0.56 e), In with 5 O has 14% (and gains 0.43 e)", "closest_of_those_metals": "In–In at 2.93 Å, against 3.29 in the perfect film"}, "film's_change": {"furthest_move": "O by 1.72 Å", "move_over_0.5_Å": "2 O and 1 Ga", "bonds_broken": "2 In–O and 1 Ga–O", "bonds_made": "2 In–O and 2 Ga–O"}, "atoms_within_3.5_Å_xyz": "In 1.61 1.00 -0.44; In 0.78 -1.80 -0.31; In -0.09 0.77 2.35; O -1.79 1.82 0.37; O 0.79 -1.75 1.89; Ga -2.70 0.52 -0.58; O 1.91 1.15 1.80; O -1.84 1.06 -2.16; O -1.86 -0.42 2.44; O 0.77 2.96 -0.81; O -2.87 -1.30 -0.57; O 1.42 1.06 -2.69; O 3.07 -0.68 -0.78; Sn -1.22 2.88 -1.46", "trapped_electrons'_Kohn–Sham_level_eV": {"r²SCAN": -0.17, "HSE06": -0.57, "DD-PBE0": -1.22, "HISS": -0.94, "HSE06, relaxed": -0.73}, "formation_energy_eV": {"r²SCAN": 3.97, "HSE06": 3.8, "DD-PBE0": 3.85, "HISS": 4.47, "HSE06, relaxed": 3.79}, "a_lower_form_one_hop_away": {"hop": "the vacancy moves", "barrier_in_r²SCAN_eV": 0.55, "formation_energy_eV": {"r²SCAN": 2.91, "HSE06": 2.59, "DD-PBE0": 2.61, "HISS": 2.95, "HSE06, relaxed": 2.58}}}], "level_(+2/0)_from_the_conduction_edge_eV": {"r²SCAN": 0.2, "HSE06": 0.05, "DD-PBE0": -0.26, "HISS": -0.23, "HSE06, relaxed": 0.01}, "that_level_with_the_lower_forms_one_hop_away_eV": {"r²SCAN": 0.33, "HSE06": 0.16, "DD-PBE0": -0.15, "HISS": -0.16, "HSE06, relaxed": 0.13}, "stable_charge_at_the_conduction_edge,_before_any_hop": {"r²SCAN": "+2", "HSE06": "+2", "DD-PBE0": "0", "HISS": "0", "HSE06, relaxed": "+2"}, "those_methods_agree_on_it": false, "levels_with_every_charge_at_the_chosen_site_eV": {"(+2/+1)": {"r²SCAN": 0.29, "HSE06": 0.19, "DD-PBE0": -0.11, "HISS": -0.05}, "(+1/0)": {"r²SCAN": 0.1, "HSE06": -0.1, "DD-PBE0": -0.41, "HISS": -0.41}}, "correlation_energy_U_there,_the_second_electron's_level_less_the_first's_eV": {"r²SCAN": -0.19, "HSE06": -0.29, "DD-PBE0": -0.3, "HISS": -0.37}, "notes": ["At charge +2, the film doesn't go back once the defect is undone, but in r²SCAN stays 0.56 eV over where it began.", "At charge +1, in relaxed HSE06, the electrons lie in the conduction band, so there is no value.", "At charge +1, in r²SCAN and HSE06, the highest filled level lies over the conduction edge or within 0.6 eV of it, so in a larger cell the band may take its electrons.", "At charge +1, the program warns of gap_may_close in relaxed HSE06.", "At charge +1, relaxing in HSE06 led to another structure, with a move of 1.0 Å, so that has no value.", "At charge 0, in r²SCAN, the highest filled level lies over the conduction edge or within 0.3 eV of it, so in a larger cell the band may take its electrons.", "At charge 0, the film doesn't go back once the defect is undone, but in r²SCAN stays 0.80 eV over where it began."], "note_on_the_runs": "A run of rough relaxations has up to four, with the time of all and the steps of the longest.", "run_times": ["rough r²SCAN relaxations of a search, in our DFT code, 38 runs (154 to 155 atoms): 56 to 1,939 s each on 4 vCPUs (AMD EPYC, Intel Xeon).", "relaxations with a learned potential, and not DFT, 2 runs (154 atoms): 7 to 9 s each on one shared H100.", "r²SCAN relaxation and single point, in our DFT code, 6 runs (154 to 155 atoms): 156 to 560 s each on 8 vCPUs (AMD EPYC, Intel Xeon).", "single points in HSE06, DD-PBE0, HISS, with the search for lower states, in our DFT code, 4 runs (154 to 155 atoms): 38 to 149 s each on one H100.", "HSE06 relaxation and single point, in our DFT code, 4 runs (154 to 155 atoms): 25 to 50 s each on one H100.", "the molecule O₂ in each method, in our DFT code (2 atoms): 59 s on one H200.", "r²SCAN force constants by finite differences, in our DFT code (155 atoms): 232 s on 8 vCPUs (AMD EPYC).", "single points in r²SCAN, HSE06, DD-PBE0, HISS, with the search for lower states, in our DFT code (155 atoms): 115 s on one H100.", "single points in HSE06, with the search for lower states, in our DFT code (155 atoms): 51 s on one H100."]}